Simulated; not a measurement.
{"formula": "Y4PdTe", "space_group": "Pnma", "property": "electric field gradients and quadrupole couplings", "method": {"name": "r²SCAN", "program": "our DFT code", "known_error": "In our tests on 74 crystals, none a known magnet or with a U, 83 quadrupole couplings lay typically 10% from the measured ones, but small ones can be far off, and in four salts with nearly degenerate d orbitals Fe's Mössbauer splittings were mostly 1.6 to 3 times too large."}, "notes": ["The gradients are for atoms at rest. Vzz is the tensor's principal value of largest size. A coupling is the size of eQVzz/h, for the isotope's tabulated quadrupole moment Q (Stone, IAEA, INDC(NDS)-0833, 2021). A site's number counts its element's sites in the structure's order.", "Spin–orbit coupling is left out, which can move the gradients at and beside Te. In our tests it moved some heavy elements' by next to nothing, and Bi's in Bi₂Se₃ by over half.", "The gradient at Pd is what is left of large parts that cancel. In our repeats of gradients over 0.3 × 10²¹ V/m² that passed our other checks, our DFT code's and VASP's sizes differed by over a quarter at 3 of 36 sites of Pd and 12 of 55 of Pt.", "The gradients are those of the magnetic state, whose order, uneven filling of the orbitals or slight distortion can give a site a gradient or an asymmetry that the structure's symmetry forbids. Where it makes a site's atoms differ, the largest is given. An NQR line leaves out the hyperfine field of that order, which would split it.", "The remaining notes are on the crystal's structure and ground state.", "r²SCAN can give a metal moments that are too large, or that the real one lacks, and can choose the wrong order."], "caution": "Some of these results are doubtful; see the notes after them.", "structure": {"cell": {"a": 8.415, "b": 3.998, "c": 19.355}, "sites": [["Y", "4c", -0.0079, 0.25, 0.0698], ["Y", "4c", 0.3682, 0.25, 0.9462], ["Y", "4c", 0.3466, 0.25, 0.1477], ["Y", "4c", 0.4749, 0.25, 0.7178], ["Pd", "4c", 0.2615, 0.25, 0.5512], ["Te", "4c", 0.2271, 0.25, 0.3117]], "relaxed_in": "r²SCAN", "starting_structure": "a calculated one from the Alexandria database"}, "values": {"sites": {"Y1": {"Vzz_1e21_V_per_m2": 3.67, "asymmetry": 0.24}, "Y2": {"Vzz_1e21_V_per_m2": 5.24, "asymmetry": 0.85}, "Y3": {"Vzz_1e21_V_per_m2": -5.24, "asymmetry": 0.15}, "Y4": {"Vzz_1e21_V_per_m2": 3.5, "asymmetry": 0.31}, "Pd": {"Vzz_1e21_V_per_m2": 8.86, "asymmetry": 0.97, "Vzz_axis": "along b", "isotope": "105Pd", "quadrupole_coupling_size_MHz": 141, "highest_NQR_line_MHz": 37.6}, "Te": {"Vzz_1e21_V_per_m2": -9.86, "asymmetry": 0.64}}}, "ground_state": {"method": "r²SCAN", "program": "our DFT code", "energy_above_hull_meV_per_atom": 35, "magnetic_order": "ferromagnetic", "kind_of_order_is_decided_in_this_method": false}, "notes_on_the_results": {"notes": ["By Löwdin's projections, Pd's d orbitals hold 9.26 electrons, and dxy + dx²−y² − (dxz + dyz)/2 − dz² is +0.01, with z along the axis of Vzz. These counts move charge from anions to cations, so they compare only between sites with like neighbours, and to about 0.03 electron. A positive imbalance makes Vzz more positive, but uneven p orbitals, which aren't counted, often outweigh it.", "At Y1, Y2, Y3, Y4 and Te, a coarser mesh of k-points may change the gradient by up to a quarter, or by 0.04 × 10²¹ V/m² where it is small.", "Where the asymmetry is near 1, Vzz's sign and axis say little.", "The remaining notes are on the crystal's structure and ground state.", "The magnetic order is undecided, since the lowest states are too close to rank with confidence."]}, "run_times": {"this_property": ["Our DFT code, r²SCAN single point with electric field gradients, 2 runs (24 atoms, spin-polarised): 81 s (144 k-points) and 5.6 min (324 k-points) on 16 vCPUs.", "Our DFT code, r²SCAN single point (24 atoms, 144 k-points, spin-polarised): 2.2 min on 16 vCPUs (AMD EPYC).", "Together these used 2.4 vCPU-hours."]}}